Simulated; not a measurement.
{"formula": "La2Cu2O2SeS", "space_group": "P4mm", "property": "Pockels effect", "method": {"name": "r²SCAN perturbation theory for χ⁽²⁾, the Raman tensors, the Born charges and the vibrations at Γ, in a clamped cell at 0 K and at low optical frequency", "program": "The DFT code, with our own scripts for combining those by Veithen, Gonze and Ghosez's formula", "known_error": "In our tests on ten bulk crystals with gaps over 1.5 eV in r²SCAN, a main entry was typically 16% from the measured one and 0.6 to 1.3 times it, but three or four times off against films of AlN and GaN, and other entries were rougher."}, "notes": ["r is in Voigt's notation, with x, y and z along a, b and c. Symmetry gives the entries that aren't listed, and all change sign in the inverted crystal.", "Each largest value is over all polarisations of the light and directions of the field. The field's sense, which isn't given, is the one that makes r positive, and its parts' signs follow that.", "A field E changes the refractive index n by −n³rE/2.", "Copper's filled 3d levels lie too high in r²SCAN, which often makes the gap far too narrow, so the electrons' response may be several times too large.", "The remaining notes are on the crystal's structure and ground state.", "r²SCAN binds monovalent Cu in oxides too weakly against divalent Cu and the metal, by about 0.1 eV for each Cu atom in our test against measurement. So it makes Cu₂O unstable against CuO and Cu, though the real one is stable.", "r²SCAN puts Cu's and Ag's filled d levels too high, so such a compound's gap is typically 0.6 to 1.1 eV too narrow, and can close."], "structure": {"cell": {"a": 4.017, "c": 8.691}, "sites": [["La", "1a", 0, 0, 0], ["La", "1b", 0.5, 0.5, 0.2883], ["Cu", "2c", 0.5, 0, 0.6621], ["O", "2c", 0.5, 0, 0.1439], ["Se", "1a", 0, 0, 0.485], ["S", "1b", 0.5, 0.5, 0.8097]], "relaxed_in": "r²SCAN", "starting_structure": "a calculated one from the Materials Project"}, "values": {"largest_r_pm_per_V": 1.69, "largest_n3r_pm_per_V": 29.2, "largest_n3r_over_the_permittivity_along_the_field_pm_per_V": 1.34, "of_the_largest_r": {"light_polarised": "at θ = 44° from z, at any φ", "field": "at θ = 76° from z and at the light's φ", "electrons_part_pm_per_V": 0.12, "ions_part_pm_per_V": 1.57, "clamped_permittivity_along_the_field": 22.1, "vibrations_that_give_most": [{"frequency_cm-1": 53, "part_pm_per_V": 1.51, "kinetic_energy": "79% on Cu and 12% on S"}, {"frequency_cm-1": 207, "part_pm_per_V": 0.42, "kinetic_energy": "72% on S and 18% on Cu"}, {"frequency_cm-1": 63, "part_pm_per_V": -0.29, "kinetic_energy": "54% on Cu and 35% on La"}]}, "of_the_largest_n3r_over_the_permittivity": {"light_polarised": "at θ = 46° from z, at any φ", "field": "at θ = 65° from z and at the light's φ", "refractive_index": 2.587, "r_pm_per_V": 1.65, "electrons_part_pm_per_V": 0.13, "ions_part_pm_per_V": 1.52, "clamped_permittivity_along_the_field": 21.4, "vibrations_that_give_most": [{"frequency_cm-1": 53, "part_pm_per_V": 1.41, "kinetic_energy": "79% on Cu and 12% on S"}, {"frequency_cm-1": 207, "part_pm_per_V": 0.39, "kinetic_energy": "72% on S and 18% on Cu"}]}, "r_pm_per_V": {"r51": 1.64, "r33": 0.73, "r13": 0.05}, "electrons_parts_pm_per_V": {"r51": 0.1, "r33": 0.08, "r13": 0.09}, "ions_parts_pm_per_V": {"r51": 1.54, "r33": 0.65, "r13": -0.04}, "refractive_indices_for_light_polarised": {"across c": 2.69, "along c": 2.489}}, "ground_state": {"method": "r²SCAN", "program": "dft", "energy_above_hull_meV_per_atom": 1, "magnetic_order": "none"}, "notes_on_the_results": {"notes": ["The electrons' response keeps r²SCAN's own gap, which is about 1.9 eV on its k-mesh, though a mesh can miss the band edges. The cell is clamped, as above its acoustic resonances, so the part that a piezoelectric strain adds is left out.", "An assumed error of 0.06 eV/Å² in the force constants could change the largest r by about 0.18 pm/V.", "The product n³r is largest for about the same light and field as r.", "An assumed error of 0.06 eV/Å² in the force constants could change the r in the largest n³r over the permittivity by about 0.17 pm/V."]}, "run_times": {"this_property": ["r²SCAN DFPT Raman tensors and χ⁽²⁾ with their ground state (8 atoms, 108 k-points, 500-point k-mesh for the density and further k-points of its own for the field's response): 93 s on 16 vCPUs (AMD EPYC).", "r²SCAN DFPT Γ-point phonons, permittivity and Born charges with their ground state (8 atoms, 100 k-points, further k-points of its own for the field's response): 37 s on 16 vCPUs (AMD EPYC).", "Together these used 35 vCPU-minutes."]}}